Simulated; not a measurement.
{"formula": "HgIn2Te4", "space_group": "I-42m", "property": "the electronic permittivity and Born charges in a chosen functional, on the same structure", "method": {"name": "the electrons' response, starting from the crystal as relaxed in r²SCAN+rVV10", "program": "our DFT code", "settings": {"functional": "r2scan"}, "run_in": "r²SCAN", "as_run": ["Our DFT code calculated the response to a field by perturbation theory in r²SCAN, on the structure from r²SCAN+rVV10."], "by_quantity": ["birefringence: r²SCAN, on the structure from r²SCAN+rVV10, of the electrons alone, at long wavelengths; in size", "electronic permittivity: r²SCAN, on the structure from r²SCAN+rVV10", "refractive index: r²SCAN, on the structure from r²SCAN+rVV10, of the electrons alone, at long wavelengths"], "in_general": "Perturbation theory in the chosen functional, with no U, gives the electrons' response to a uniform field, with local fields and exchange and correlation. The structure and magnetic order stay the ground state's, so a difference between functionals is the electrons' alone. Against about 20 crystals' measurements, the mean permittivity in PBEsol was typically 10% high, in r²SCAN 4% high and in HSE06 2% off, more at narrow gaps. Our DFT code, or in a repeat VASP, gives the permittivity and the Born charges, and our own scripts impose the crystal's symmetry and the charges' sum rule, and take square roots for the indices.", "caveats": ["Two orderings of Hg and In have been reported. This is the one in I-42m, and the one in I-4 is calculated apart."]}, "notes": ["Our DFT code calculated the response to a field by perturbation theory in r²SCAN, on the structure from r²SCAN+rVV10."], "values": {"electronic_permittivity_in_r²SCAN": 9.85, "refractive_index_in_r²SCAN": 3.139, "birefringence_in_r²SCAN": 0.029}, "structure": {"cell": {"a": 6.217, "c": 12.663}, "sites": [["Hg", "2a", 0, 0, 0], ["In", "4d", 0, 0.5, 0.25], ["Te", "8i", 0.2794, 0.2794, 0.1131]], "relaxed_in": "r²SCAN+rVV10", "starting_structure": "a guess, made by ordering Hg and In as in a defect stannite, in the cell of an entry of the Crystallography Open Database"}, "notes_on_the_results": {"notes": ["Electronic permittivity ε∞, with the ions held: 9.91 in the plane of a and b and 9.73 along c, with a mean of 9.85. Well below the gap and above the vibrations, the mean gives a refractive index of 3.139, and the birefringence is 0.029, with the lower index for a field along c.", "Born charges in e, as means over directions: Hg +2.68, In +2.83, Te −2.09 (principal values −2.71, −2.39 and −1.15)."]}, "run_times": {"this_calculation": ["Our DFT code, r²SCAN single point (7 atoms, 5×5×5 k-mesh): 18 s on 4 vCPUs (AMD EPYC).", "Our DFT code, r²SCAN DFPT permittivity and Born charges with their ground state (7 atoms, 5×5×5 k-mesh, 10×10×10 non-uniform k-mesh for the field's response in a reduced basis): 2.6 min on 16 vCPUs (AMD EPYC).", "Together these used 43 vCPU-minutes."]}}